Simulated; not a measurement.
{"formula": "Cu6FeGeSe8", "space_group": "F-43m", "property": "electric field gradients and quadrupole couplings", "method": {"name": "r²SCAN", "program": "dft", "known_error": "In our tests on 74 crystals, none a known magnet or with a U, 83 quadrupole couplings lay typically 10% from the measured ones, but small ones can be far off, and in four salts with nearly degenerate d orbitals Fe's Mössbauer splittings were mostly 1.6 to 3 times too large."}, "notes": ["The gradients are for atoms at rest. Vzz is the tensor's principal value of largest size. A coupling is the size of eQVzz/h, for the isotope's tabulated quadrupole moment Q (Stone, IAEA, INDC(NDS)-0833, 2021). A site's number counts its element's sites in the structure's order.", "The gradients are those of the magnetic state, whose order, uneven filling of the orbitals or slight distortion can give a site a gradient or an asymmetry that the structure's symmetry forbids. Where it makes a site's atoms differ, the largest is given. An NQR line leaves out the hyperfine field of that order, which would split it.", "The remaining notes are on the crystal's structure and ground state.", "Without a U, r²SCAN can turn an insulating sulfide or selenide with moments into a metal, as r²SCAN did GaV₄S₈ in our tests, though most such metals had no gap in HSE06 either.", "r²SCAN can give a metal moments that are too large, or that the real one lacks, and can choose the wrong order."], "caution": "Some of these results are doubtful; see the notes after them.", "structure": {"cell": {"a": 11.012}, "sites": [["Cu", "24f", 0.2462, 0, 0], ["Fe", "4c", 0.25, 0.25, 0.25], ["Ge", "4d", 0.75, 0.75, 0.75], ["Se", "16e", 0.126, 0.126, 0.126], ["Se", "16e", 0.6237, 0.6237, 0.6237]], "relaxed_in": "r²SCAN", "starting_structure": "a calculated one, made by putting other elements into a structure from the Materials Project or the Crystallography Open Database and relaxing it with the learned potential PET-OMat"}, "values": {"sites": {"Cu": {"Vzz_1e21_V_per_m2": -0.69, "asymmetry": 0.86, "Vzz_axis": "along ⟨110⟩", "isotope": "63Cu", "quadrupole_coupling_size_MHz": 3.67, "highest_NQR_line_MHz": 2.05}, "Fe": {"Vzz_1e21_V_per_m2": 0.0}, "Ge": {"Vzz_1e21_V_per_m2": 0.0}, "Se1": {"Vzz_1e21_V_per_m2": 1.89, "asymmetry": 0.0}, "Se2": {"Vzz_1e21_V_per_m2": 27.2, "asymmetry": 0.0}}}, "ground_state": {"method": "r²SCAN", "program": "dft", "energy_above_hull_meV_per_atom": 18, "magnetic_order": "ferromagnetic"}, "notes_on_the_results": {"notes": ["At Cu, a coarser mesh of k-points changes the gradient by 17%.", "By Löwdin's projections, Cu's d orbitals hold 9.70 electrons, and dxy + dx²−y² − (dxz + dyz)/2 − dz² is −0.02, with z along the axis of Vzz. These counts move charge from anions to cations, so they compare only between sites with like neighbours, and to about 0.03 electron. A positive imbalance makes Vzz more positive, but uneven p orbitals, which aren't counted, often outweigh it.", "At Se1 and Se2, a coarser mesh of k-points may change the gradient by up to a quarter, or by 0.04 × 10²¹ V/m² where it is small.", "Where the asymmetry is near 1, Vzz's sign and axis say little."]}, "run_times": {"this_property": ["r²SCAN single point with electric field gradients, 2 runs (16 atoms, spin-polarised): 57 s (7×7×7 k-mesh) and 1.8 min (8×8×8 k-mesh) on 16 vCPUs (Intel Xeon).", "r²SCAN single point (16 atoms, 1,024 k-points, spin-polarised): 1.8 min on 16 vCPUs (Intel Xeon).", "Together these used 74 vCPU-minutes."]}}